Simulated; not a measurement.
{"formula": "La3Ni7Ga2", "space_group": "R-3m", "property": "optical response and colour of a metal", "method": {"name": "r²SCAN", "program": "dft", "known_error": "In our tests on 21 metals, its reflectance near 633 nm missed the measured one by 4 percentage points in the median, but by 19 to 28 in copper, TiN and AuAl₂, and in an earlier test by 38 in VN."}, "notes": ["The spectrum is that of independent particles, without local fields or spin–orbit coupling. The free electrons' damping isn't calculated, but taken as 0.1 eV. The transitions between bands are smeared by 0.1 eV, and their lifetimes, which would smooth peaks and dips, are left out.", "A reflectance is a flat surface's at normal incidence, and the colour is that of its mirror reflection in daylight. They and ε are means over polarisations. The film is free-standing and has that mean ε, and the sunlight is AM1.5G. The sphere is far smaller than the wavelength, and a value for a range is a mean over photon energy.", "r²SCAN misplaces the f levels of La, so the transitions from or to them are unreliable.", "The lowest plasmon is taken as the first energy at which ε₁ rises through zero with an ε₂ under 2, or under 5 if that zero is sharp. The strongest peak of energy loss can lie far higher. Over 8 eV ε₁ often grazes zero, so the plasmon can be many eV wide, and another zero could have counted. Its energy hasn't been tested against measurement."], "values": {"unscreened_plasma_energy_of_free_electrons_eV": 2.71, "least_unscreened_plasma_energy_over_polarisations_eV": 2.4, "polarisation_of_plasmon_and_onset": "along c", "lowest_plasmon_eV": 12.47, "interband_onset_eV": null, "reflectance_percent": {"450 nm": 54, "550 nm": 55, "633 nm": 57, "650 nm": 58}, "permittivity_at_633_nm": {"ε1": -2.3, "ε2": 22}, "interband_ε2": {"0.5 eV": 73, "0.75 eV": 62, "1 eV": 45, "1.25 eV": 38, "1.5 eV": 35, "2 eV": 21, "3 eV": 15, "5 eV": 8.3}, "plasmonic_quality_−ε1/ε2_at_633_nm": 0.1, "colour_CIELAB": {"L*": 79, "a*": 1, "b*": 1, "C*": 2}, "sunlight_absorbed_by_an_opaque_piece_percent": 40, "daylight_through_a_10_nm_film_percent": 22, "width_of_hyperbolic_range_eV": 0.0, "absorption_of_a_small_sphere_in_water_um2_per_um3": {"400 to 700 nm": 14, "700 to 1350 nm": 4.0}, "mean_interband_ε2_from_800_to_2500_nm": 49}, "structure": {"cell": {"a": 5.248, "c": 24.08}, "sites": [["La", "3a", 0, 0, 0], ["La", "6c", 0, 0, 0.1432], ["Ni", "3b", 0, 0, 0.5], ["Ni", "18h", 0.1593, 0.8407, 0.4137], ["Ga", "6c", 0, 0, 0.329]], "relaxed_in": "r²SCAN", "starting_structure": "a calculated one from the Alexandria database"}, "ground_state": {"method": "r²SCAN", "program": "dft", "energy_above_hull_meV_per_atom": 43, "magnetic_order": "none"}, "notes_on_the_results": {"notes": ["The free electrons' plasma energy is 2.71 eV (2.4 across c and 3.2 along c). The plasmon is given for light polarised along c, where the crystal conducts best. With the transitions between bands, the lowest plasmon lies at 12.47 eV, where that polarisation's ε₁ rises through zero and ε₂, with the free electrons' part, is 1.2.", "For light polarised along c, the ε₂ of the transitions between bands is already over 1 at 0.3 eV, the lowest energy that is looked at, so no onset is given. A clear window, in which it stays under 1 just above the plasmon, is looked for only where the plasmon lies under 5 eV.", "At 633 nm, depending on the polarisation, it reflects 54% across c and 62% along c, a contrast of 8 points.", "The absorption of a small sphere of it in water has no strong, clear peak between 0.5 and 5 eV, but rises to 64 μm² per μm³ by 5 eV. The sphere's plasmon needs ε₁ near −3.5 and a small ε₂.", "From 0.3 eV, the lowest energy that is looked at, to 1.46 eV, ε₁ is negative for one polarisation and positive for another, and that is the widest of several such stretches. But to count as hyperbolic it has to be larger in size than ε₂ in both, and no such range is 0.05 eV wide. Within that stretch it comes nearest at 1.16 eV, where ε is 10 + 38i across c and −14 + 42i along c."]}, "run_times": {"this_property": ["r²SCAN single point with independent-particle optics (12 atoms, 338 k-points, 169-point k-mesh for the optics, 224 bands, k·p interpolation between the k-points): 2.3 min on 4 vCPUs (AMD EPYC)."]}}